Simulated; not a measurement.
{"formula": "Sr2Cu4AlSi", "space_group": "P-3m1", "property": "electric field gradients and quadrupole couplings", "method": {"name": "r²SCAN", "program": "dft", "known_error": "In our tests on 74 crystals, 83 quadrupole couplings of various elements lay typically 10% from the measured ones, and within 25% four times in five, though small ones can be far off."}, "notes": ["The gradients are for atoms at rest. Vzz is the tensor's principal value of largest size. A coupling is the size of eQVzz/h, for the isotope's tabulated quadrupole moment Q (Stone, IAEA, INDC(NDS)-0833, 2021). A site's number counts its element's sites in the structure's order."], "caution": "Some of these results are doubtful; see the notes after them.", "structure": {"cell": {"a": 4.189, "c": 10.687}, "sites": [["Sr", "2d", "1/3", "2/3", 0.251], ["Cu", "2d", "1/3", "2/3", 0.5318], ["Cu", "2d", "1/3", "2/3", 0.9655], ["Al", "1a", 0, 0, 0], ["Si", "1b", 0, 0, 0.5]], "relaxed_in": "r²SCAN", "starting_structure": "a calculated one from the Open Quantum Materials Database"}, "values": {"sites": {"Sr": {"Vzz_1e21_V_per_m2": -7.67, "asymmetry": 0.0, "isotope": "87Sr", "quadrupole_coupling_size_MHz": 56.5, "highest_NQR_line_MHz": 9.42}, "Cu1": {"Vzz_1e21_V_per_m2": 6.69, "asymmetry": 0.0, "Vzz_axis": "along c", "isotope": "63Cu", "quadrupole_coupling_size_MHz": 35.6, "highest_NQR_line_MHz": 17.8}, "Cu2": {"Vzz_1e21_V_per_m2": 6.08, "asymmetry": 0.0, "Vzz_axis": "along c", "isotope": "63Cu", "quadrupole_coupling_size_MHz": 32.3, "highest_NQR_line_MHz": 16.2}, "Al": {"Vzz_1e21_V_per_m2": 4.07, "asymmetry": 0.0, "isotope": "27Al", "quadrupole_coupling_size_MHz": 14.4, "highest_NQR_line_MHz": 4.32}, "Si": {"Vzz_1e21_V_per_m2": 1.47, "asymmetry": 0.0}}}, "ground_state": {"method": "r²SCAN", "program": "dft", "energy_above_hull_meV_per_atom": 8, "magnetic_order": "none"}, "notes_on_the_results": {"notes": ["By Löwdin's projections, Cu1's d orbitals hold 9.74 electrons, and dxy + dx²−y² − (dxz + dyz)/2 − dz² is −0.06, with z along the axis of Vzz; Cu2's d orbitals hold 9.74 electrons, and dxy + dx²−y² − (dxz + dyz)/2 − dz² is −0.04, with z along the axis of Vzz. These counts move charge from anions to cations, so they compare only between sites with like neighbours, and to about 0.03 electron. A positive imbalance makes Vzz more positive, but uneven p orbitals, which aren't counted, often outweigh it.", "At Sr, Al and Si, a coarser mesh of k-points may change the gradient by up to a quarter, or by 0.04 × 10²¹ V/m² where it is small."]}, "run_times": {"this_property": ["r²SCAN single point with electric field gradients (8 atoms, 3,087 k-points): 16 s on 16 vCPUs (AMD EPYC).", "r²SCAN single point with electric field gradients (8 atoms, 1,125 k-points): 22 s on 4 vCPUs (AMD EPYC).", "r²SCAN single point (8 atoms, 576 k-points): 15 s on 4 vCPUs (AMD EPYC).", "Together these used 6.7 vCPU-minutes."]}}